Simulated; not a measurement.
{"formula": "La4RuAg", "space_group": "F-43m", "property": "Mössbauer parameters", "of": {"nucleus": "99Ru"}, "method": {"name": "r²SCAN", "program": "dft", "known_error": "In our tests its isomer shifts missed 11 measured ones by 0.06 mm/s on average, of a range of 1.9."}, "notes": ["The parameters are for atoms at rest. Velocities are for the γ ray of 89.4 keV. The coupling is eQVzz, for the excited level's tabulated quadrupole moment Q of +231 mb (Stone, IAEA, INDC(NDS)-0833, 2021).", "The isomer shift is against Ru metal, from the density at the nucleus by a straight line that is fitted to the measured shifts of 11 sites. Four of those are complex ions, which we calculated in salts of our own choice. We haven't compared this nucleus's calculated couplings with measured ones."], "values": {"sites": {"Ru": {"isomer_shift_mm_per_s": 0.2, "quadrupole_coupling_mm_per_s": 0.43, "Vzz_1e21_V_per_m2": 5.6, "asymmetry": 0, "Vzz_axis": "along ⟨111⟩"}}}, "structure": {"cell": {"a": 14.079}, "sites": [["La", "16e", 0.0982, 0.0982, 0.0982], ["La", "24f", 0.3091, 0, 0], ["La", "24g", 0.5612, 0.25, 0.25], ["Ru", "16e", 0.8862, 0.8862, 0.8862], ["Ag", "16e", 0.3281, 0.3281, 0.3281]], "relaxed_in": "r²SCAN", "starting_structure": "a calculated one from the Alexandria database"}, "ground_state": {"method": "r²SCAN", "program": "dft", "energy_above_hull_meV_per_atom": 19, "magnetic_order": "none"}, "notes_on_the_results": {"notes": ["By Löwdin's projections, Ru's d orbitals hold 7.48 electrons, and dxy + dx²−y² − (dxz + dyz)/2 − dz² is −0.06, with z along the axis of Vzz. These counts move charge from anions to cations, so they compare only between sites with like neighbours, and to about 0.03 electron. A positive imbalance makes Vzz more positive, but uneven p orbitals, which aren't counted, often outweigh it."]}, "run_times": {"this_property": ["r²SCAN single point with electric field gradients (24 atoms, 7×7×7 k-mesh): 25 s on 16 vCPUs (AMD EPYC).", "r²SCAN single point with electric field gradients (24 atoms, 5×5×5 k-mesh): 81 s on 4 vCPUs (Intel Xeon).", "r²SCAN single point (24 atoms, 5×5×5 k-mesh): 2.7 min on 4 vCPUs (Intel Xeon).", "Together these used 23 vCPU-minutes."]}}